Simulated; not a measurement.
{"formula": "Sr3SnS4", "space_group": "Pmm2", "property": "electric field gradients and quadrupole couplings", "method": {"name": "r²SCAN+rVV10", "program": "dft", "known_error": "In our tests on 74 crystals, 83 quadrupole couplings of various elements lay typically 10% from the measured ones, and within 25% four times in five, though small ones can be far off."}, "notes": ["The gradients are for atoms at rest. Vzz is the tensor's principal value of largest size. A coupling is the size of eQVzz/h, for the isotope's tabulated quadrupole moment Q (Stone, IAEA, INDC(NDS)-0833, 2021). A site's number counts its element's sites in the structure's order.", "Spin–orbit coupling is left out, which can move the gradients at and beside Sn. In our tests it moved some heavy elements' by next to nothing, and Bi's in Bi₂Se₃ by over half."], "caution": "Some of these results are doubtful; see the notes after them.", "values": {"sites": {"Sr1": {"Vzz_1e21_V_per_m2": 1.22, "asymmetry": 0.37, "isotope": "87Sr", "quadrupole_coupling_size_MHz": 9.0, "highest_NQR_line_MHz": 1.48}, "Sr2": {"Vzz_1e21_V_per_m2": 1.21, "asymmetry": 0.99, "isotope": "87Sr", "quadrupole_coupling_size_MHz": 8.96, "highest_NQR_line_MHz": 1.37}, "Sn": {"Vzz_1e21_V_per_m2": 6.62, "asymmetry": 0.42}, "S1": {"Vzz_1e21_V_per_m2": 0.38, "asymmetry": 0.69, "Vzz_axis": "along b (towards a neighbouring Sr)", "isotope": "33S", "quadrupole_coupling_size_MHz": 0.633, "highest_NQR_line_MHz": 0.341}, "S2": {"Vzz_1e21_V_per_m2": -8.53, "asymmetry": 0.45, "Vzz_axis": "along b (towards a neighbouring Sr)", "isotope": "33S", "quadrupole_coupling_size_MHz": 14.3, "highest_NQR_line_MHz": 7.4}, "S3": {"Vzz_1e21_V_per_m2": 3.61, "asymmetry": 0.13, "Vzz_axis": "along b (along its bonds to Sn and Sr)", "isotope": "33S", "quadrupole_coupling_size_MHz": 6.06, "highest_NQR_line_MHz": 3.04}}}, "structure": {"cell": {"a": 4.207, "b": 11.939, "c": 4.259}, "sites": [["Sr", "1a", 0, 0, 0], ["Sr", "2h", 0.5, 0.2536, 0.4984], ["Sn", "1b", 0, 0.5, 0.0011], ["S", "1c", 0.5, 0, 0.4997], ["S", "1d", 0.5, 0.5, 0.4058], ["S", "2g", 0, 0.252, 0.0009]], "relaxed_in": "r²SCAN+rVV10", "starting_structure": "a calculated one from the Open Quantum Materials Database"}, "ground_state": {"method": "r²SCAN+rVV10", "program": "dft", "energy_above_hull_meV_per_atom": 28, "magnetic_order": "none"}, "notes_on_the_results": {"notes": ["By Löwdin's projections, S1's p orbital along the axis of Vzz holds 1.61 electrons, and the two across it 1.62 each on average; S2's p orbital along the axis of Vzz holds 1.71 electrons, and the two across it 1.48 each on average; S3's p orbital along the axis of Vzz holds 1.54 electrons, and the two across it 1.64 each on average. These counts move charge from anions to cations, so they compare only between sites with like neighbours, and to about 0.03 electron. In our tests such counts followed large changes of a gradient, but not always those of about 10%.", "Where the asymmetry is near 1, Vzz's sign and axis say little.", "The remaining notes are on the crystal's structure and ground state.", "At its size, the gap in r²SCAN+rVV10 is typically 20 to 40% too narrow, by our tests, and can be under half the real one."]}, "run_times": {"this_property": ["r²SCAN+rVV10 single point with electric field gradients (8 atoms, 196 k-points): 17 s on 4 vCPUs (AMD EPYC).", "r²SCAN+rVV10 single point (8 atoms, 196 k-points): 25 s on 4 vCPUs (AMD EPYC).", "Together these used 2.8 vCPU-minutes."]}}